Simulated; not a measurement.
{"material": "amorphous La₁O₀.₉₁N₀.₃₉ on InSb", "family": "amorphous insulators on silicon, germanium and other cubic channels", "design": {"channel": "InSb", "host": "La", "guest": "La", "share": 0.1, "nitrogen": 0.3}, "what": "one periodic stack of amorphous La₁O₀.₉₁N₀.₃₉ and InSb(001), with two interfaces", "formula": "In48La71N31O72Sb40", "method": "A stack is periodic, with two abrupt interfaces on InSb(001), and has no native oxide, interlayer, hydrogen or fixed charge. Both of the channel's faces end in In. The insulator has just enough extra anions to take the electrons of the faces' cut bonds. The insulator was melted and quenched between the faces by the learned potential PET-MAD, with every mass set to 25 u, under restraints that keep the channel whole, its back bonds free of anions, the anions apart and the film unpolarised. Then r²SCAN relaxed it for up to about eight steps at one k-point, with the channel's inner planes held, and lined up the two sides by the potentials at their atoms. The insulator's edges are medians over 6 cells of the glass alone, which PET-MAD quenched and r²SCAN relaxed. They are from PBE0 with 1/ε∞ of exact exchange, in one snapshot of PET-MAD's zero-point and 300 K vibrations. The channel's edges are HSE06's at r²SCAN's lattice, with the valence edge raised as spin–orbit coupling raises r²SCAN's. The code is our DFT code, but for the channel's lattice and spin–orbit shift and the glass's ε∞, which are VASP's.", "check_against_measurements": {"summary": "This method failed its check, against internal photoemission from one group on 12 channels and photoemission from seven groups on silicon. Between channels, a change in the insulator's conduction edge over the channel's valence edge was 0.68 eV off (root mean square), where 0.5 was allowed and predicting no change gives 0.70. A change of insulator was 0.69 eV off for electrons, against 0.64, and 0.87 for holes, against 0.92. Without silica, both were about twice as far off as predicting no change. Against internal photoemission, the conduction edges of insulators other than silica lay 0.5 eV too low on silicon, on average, and 0.5 eV too high on germanium. Barriers for holes were 0.7 eV too high on average, and Al₂O₃'s and HfO₂'s on silicon 0.9 to 2.3 eV too high. Nine of the alloy channels weren't compared, SiGe among them. The channel's gap, which the barrier for electrons subtracts, is unchecked, as are the density, the permittivity and the bonds.", "properties": {}}, "caveats": ["The potential feels no long-range field, and it sets where the ions near the interface end up, and so the interface's dipole. Melting eight pairs again in r²SCAN moved their mean barriers by up to 0.7 eV, and the standard errors leave that out.", "A stack has a gap if r²SCAN gives it over 0.3 eV at its one k-point. The others are averaged in, and the mean is unsound if they are the majority.", "By our own rule, a cell is partly crystallised if its cations' strongest Bragg peak is over half a perfect crystal's. Glassy ones have 0.15 to 0.4 of it, and some lie between.", "The hybrid's gaps of these glasses can miss those of real films by about 2 eV either way. Silica's is 9.9 eV against a measured 8.9 (Afanas'ev and Stesmans, 2000)."], "caution": "Some of these results are doubtful; see the notes after them.", "this_stack": {"electron_barrier_ev": 2.177, "hole_barrier_ev": 0.608, "r2scan_gap_at_one_k_point_ev": 0.427}, "mean_of_all_stacks": {"electron_barrier_ev": 2.077, "hole_barrier_ev": 0.706, "percent_with_a_gap": 60.0}, "partly_crystallised": false, "strongest_bragg_peak_of_the_cations": 0.212, "mean_atom_of_the_channel_faces": {"bonds_to_insulator_anions": 1.812, "bonds_to_insulator_cations": 0.0, "bonds_along_the_face": 0.25, "share_with_under_four_bonds": 0.125}, "largest_force_left_ev_angstrom": 0.215, "quench_ps": 13.8, "structure_from_learned_potential": {"lattice_angstrom": [[13.113, 0.0, 0.0], [0.0, 13.113, 0.0], [0.0, 0.0, 37.624]], "sites_fractional": [["In", 0.9843, 0.9878, 0.4313], ["In", 0.1898, 0.1738, 0.4472], ["In", 0.0657, 0.5443, 0.4266], ["In", 0.2376, 0.6962, 0.4384], ["In", 0.5314, 0.0233, 0.4386], ["In", 0.743, 0.2074, 0.4282], ["In", 0.4514, 0.481, 0.4216], ["In", 0.8376, 0.7691, 0.4433], ["Sb", 0.1394, 0.3579, 0.3955], ["Sb", 0.3699, 0.1287, 0.4024], ["Sb", 0.1355, 0.8644, 0.398], ["Sb", 0.3685, 0.6359, 0.3832], ["Sb", 0.6229, 0.3696, 0.3963], ["Sb", 0.8794, 0.1141, 0.3832], ["Sb", 0.6429, 0.865, 0.4012], ["Sb", 0.8895, 0.6271, 0.3893], ["In", 0.007, 0.2586, 0.348], ["In", 0.2501, 0.9974, 0.3518], ["In", 0.0127, 0.7615, 0.3475], ["In", 0.2428, 0.4902, 0.3471], ["In", 0.4937, 0.2471, 0.3498], ["In", 0.7406, 0.9889, 0.3477], ["In", 0.5142, 0.7647, 0.3487], ["In", 0.7465, 0.4977, 0.3487], ["Sb", 0.125, 0.125, 0.305], ["Sb", 0.375, 0.375, 0.305], ["Sb", 0.125, 0.625, 0.305], ["Sb", 0.375, 0.875, 0.305], ["Sb", 0.625, 0.125, 0.305], ["Sb", 0.875, 0.375, 0.305], ["Sb", 0.625, 0.625, 0.305], ["Sb", 0.875, 0.875, 0.305], ["In", 0.0, 0.0, 0.2614], ["In", 0.25, 0.25, 0.2614], ["In", 0.0, 0.5, 0.2614], ["In", 0.25, 0.75, 0.2614], ["In", 0.5, 0.0, 0.2614], ["In", 0.75, 0.25, 0.2614], ["In", 0.5, 0.5, 0.2614], ["In", 0.75, 0.75, 0.2614], ["Sb", 0.125, 0.375, 0.2178], ["Sb", 0.375, 0.125, 0.2178], ["Sb", 0.125, 0.875, 0.2178], ["Sb", 0.375, 0.625, 0.2178], ["Sb", 0.625, 0.375, 0.2178], ["Sb", 0.875, 0.125, 0.2178], ["Sb", 0.625, 0.875, 0.2178], ["Sb", 0.875, 0.625, 0.2178], ["In", 0.0, 0.25, 0.1743], ["In", 0.25, 0.0, 0.1743], ["In", 0.0, 0.75, 0.1743], ["In", 0.25, 0.5, 0.1743], ["In", 0.5, 0.25, 0.1743], ["In", 0.75, 0.0, 0.1743], ["In", 0.5, 0.75, 0.1743], ["In", 0.75, 0.5, 0.1743], ["Sb", 0.125, 0.125, 0.1307], ["Sb", 0.375, 0.375, 0.1307], ["Sb", 0.125, 0.625, 0.1307], ["Sb", 0.375, 0.875, 0.1307], ["Sb", 0.625, 0.125, 0.1307], ["Sb", 0.875, 0.375, 0.1307], ["Sb", 0.625, 0.625, 0.1307], ["Sb", 0.875, 0.875, 0.1307], ["In", 0.0007, 0.9998, 0.0904], ["In", 0.2439, 0.2597, 0.0869], ["In", 0.0027, 0.4996, 0.0878], ["In", 0.2509, 0.751, 0.086], ["In", 0.5019, 0.9982, 0.086], ["In", 0.7382, 0.2607, 0.0854], ["In", 0.5033, 0.5038, 0.084], ["In", 0.7446, 0.7527, 0.0866], ["Sb", 0.1331, 0.3935, 0.039], ["Sb", 0.3769, 0.1421, 0.0435], ["Sb", 0.1202, 0.8842, 0.043], ["Sb", 0.3977, 0.6526, 0.0379], ["Sb", 0.6234, 0.3857, 0.0308], ["Sb", 0.8822, 0.1331, 0.0493], ["Sb", 0.6315, 0.8829, 0.0392], ["Sb", 0.8771, 0.6242, 0.0444], ["In", 0.9938, 0.2583, 0.0026], ["In", 0.208, 0.06, 0.0087], ["In", 0.9557, 0.7951, 0.0047], ["In", 0.291, 0.5042, 0.0003], ["In", 0.4498, 0.2742, 0.9892], ["In", 0.8015, 0.9828, 0.0057], ["In", 0.5158, 0.7777, 0.9852], ["In", 0.811, 0.4741, 0.9935], ["O", 0.9358, 0.5224, 0.6889], ["O", 0.6335, 0.1145, 0.8007], ["O", 0.3645, 0.4322, 0.4623], ["O", 0.8515, 0.3146, 0.744], ["O", 0.218, 0.6059, 0.9625], ["La", 0.1746, 0.7414, 0.5251], ["O", 0.081, 0.4886, 0.9181], ["La", 0.4389, 0.9562, 0.7249], ["O", 0.8327, 0.9099, 0.7908], ["O", 0.7503, 0.0768, 0.9634], ["La", 0.5153, 0.2943, 0.5782], ["N", 0.3174, 0.718, 0.4856], ["O", 0.533, 0.1889, 0.951], ["O", 0.0694, 0.3552, 0.5399], ["O", 0.6551, 0.1197, 0.4645], ["O", 0.2681, 0.3853, 0.8707], ["N", 0.0537, 0.1022, 0.4649], ["O", 0.1, 0.4131, 0.7714], ["O", 0.3887, 0.0395, 0.7863], ["La", 0.4067, 0.2858, 0.4916], ["La", 0.7121, 0.5335, 0.8271], ["La", 0.4624, 0.4235, 0.8497], ["O", 0.105, 0.1575, 0.9804], ["La", 0.2466, 0.8628, 0.8638], ["N", 0.1835, 0.6383, 0.8408], ["O", 0.0246, 0.2382, 0.699], ["La", 0.9728, 0.005, 0.5166], ["La", 0.6989, 0.2784, 0.7793], ["O", 0.8422, 0.0435, 0.7051], ["La", 0.9987, 0.6365, 0.8404], ["La", 0.0259, 0.2518, 0.7633], ["La", 0.7647, 0.3781, 0.614], ["La", 0.5102, 0.4919, 0.945], ["La", 0.1062, 0.9008, 0.6009], ["N", 0.845, 0.8619, 0.972], ["La", 0.6357, 0.7652, 0.6863], ["La", 0.5085, 0.0057, 0.8336], ["N", 0.5618, 0.8314, 0.8336], ["N", 0.9865, 0.1411, 0.8089], ["N", 0.5666, 0.7278, 0.6285], ["La", 0.9859, 0.9631, 0.8235], ["La", 0.485, 0.7632, 0.5024], ["O", 0.8351, 0.6565, 0.4854], ["La", 0.5127, 0.6972, 0.8741], ["La", 0.1946, 0.7438, 0.7792], ["O", 0.4985, 0.8986, 0.949], ["La", 0.222, 0.4717, 0.813], ["N", 0.2736, 0.7492, 0.6596], ["N", 0.1818, 0.4693, 0.6847], ["La", 0.0643, 0.1485, 0.6481], ["O", 0.1081, 0.5791, 0.5289], ["O", 0.0436, 0.7435, 0.9589], ["La", 0.6986, 0.9592, 0.5021], ["N", 0.5302, 0.5818, 0.8211], ["N", 0.6047, 0.8835, 0.7381], ["N", 0.3731, 0.3895, 0.792], ["O", 0.4381, 0.9434, 0.6627], ["O", 0.8187, 0.7673, 0.691], ["O", 0.4227, 0.1365, 0.7112], ["O", 0.7478, 0.9356, 0.6276], ["La", 0.7263, 0.2398, 0.962], ["O", 0.179, 0.02, 0.6564], ["La", 0.0684, 0.5526, 0.7324], ["La", 0.9246, 0.186, 0.8674], ["La", 0.659, 0.9617, 0.9313], ["O", 0.7778, 0.2592, 0.9026], ["O", 0.261, 0.5583, 0.7583], ["N", 0.2684, 0.1769, 0.9115], ["O", 0.9321, 0.7907, 0.8562], ["La", 0.8296, 0.2127, 0.6933], ["La", 0.975, 0.4986, 0.5546], ["O", 0.0105, 0.6722, 0.7791], ["N", 0.0287, 0.7801, 0.6375], ["N", 0.821, 0.9458, 0.5468], ["La", 0.5386, 0.2624, 0.6919], ["N", 0.2141, 0.2681, 0.4915], ["O", 0.6165, 0.0216, 0.5583], ["O", 0.0487, 0.2578, 0.9025], ["La", 0.3908, 0.8108, 0.6175], ["N", 0.8339, 0.638, 0.5774], ["O", 0.5661, 0.3845, 0.9054], ["O", 0.743, 0.6959, 0.7933], ["La", 0.4054, 0.0587, 0.9292], ["N", 0.0453, 0.8613, 0.5439], ["La", 0.7965, 0.067, 0.5892], ["O", 0.5776, 0.6692, 0.9485], ["La", 0.8933, 0.9174, 0.6672], ["O", 0.7026, 0.355, 0.672], ["O", 0.5768, 0.0558, 0.8896], ["La", 0.886, 0.7812, 0.7518], ["La", 0.3723, 0.5683, 0.5638], ["O", 0.4985, 0.6587, 0.7234], ["N", 0.3171, 0.4044, 0.5441], ["O", 0.4401, 0.2446, 0.6337], ["N", 0.1381, 0.8914, 0.9096], ["O", 0.3175, 0.7474, 0.9056], ["O", 0.3914, 0.1887, 0.5461], ["La", 0.8318, 0.4874, 0.465], ["La", 0.4983, 0.486, 0.7582], ["N", 0.8603, 0.5553, 0.9463], ["O", 0.9984, 0.4563, 0.4723], ["N", 0.3685, 0.5492, 0.6269], ["La", 0.5701, 0.7376, 0.779], ["La", 0.3176, 0.3904, 0.6459], ["N", 0.8824, 0.3384, 0.9728], ["O", 0.2289, 0.2104, 0.7656], ["La", 0.1741, 0.6405, 0.6254], ["La", 0.423, 0.2134, 0.7767], ["La", 0.6753, 0.565, 0.5484], ["La", 0.2836, 0.1904, 0.8533], ["La", 0.7504, 0.6917, 0.9339], ["La", 0.7497, 0.817, 0.8414], ["N", 0.4165, 0.4145, 0.6996], ["O", 0.6775, 0.7895, 0.5243], ["N", 0.882, 0.9049, 0.4686], ["La", 0.4429, 0.014, 0.5463], ["O", 0.9955, 0.8772, 0.7208], ["La", 0.3247, 0.6265, 0.701], ["La", 0.1179, 0.0751, 0.9243], ["La", 0.7721, 0.4756, 0.7142], ["O", 0.5945, 0.4549, 0.5935], ["O", 0.7617, 0.8513, 0.9018], ["O", 0.517, 0.6124, 0.5319], ["N", 0.2753, 0.8791, 0.7408], ["N", 0.3629, 0.3968, 0.9658], ["La", 0.7273, 0.2606, 0.5176], ["N", 0.1521, 0.8994, 0.8106], ["O", 0.8224, 0.3015, 0.4648], ["O", 0.97, 0.0253, 0.617], ["La", 0.9123, 0.415, 0.9085], ["La", 0.2487, 0.5845, 0.8988], ["O", 0.8865, 0.1704, 0.5289], ["La", 0.2165, 0.0208, 0.7713], ["O", 0.7917, 0.4394, 0.5235], ["O", 0.9019, 0.2761, 0.6349], ["La", 0.7188, 0.0163, 0.7534], ["O", 0.5491, 0.3125, 0.7517], ["O", 0.887, 0.504, 0.8544], ["N", 0.2584, 0.7185, 0.5785], ["La", 0.2204, 0.811, 0.9553], ["La", 0.2634, 0.3711, 0.7338], ["O", 0.6854, 0.4721, 0.7663], ["La", 0.8956, 0.6529, 0.6438], ["O", 0.1702, 0.2747, 0.6236], ["La", 0.9957, 0.2678, 0.4908], ["La", 0.9535, 0.8655, 0.9138], ["La", 0.5483, 0.5527, 0.6446], ["O", 0.6928, 0.5921, 0.6804], ["La", 0.042, 0.5737, 0.9699], ["La", 0.201, 0.3345, 0.9269], ["O", 0.6948, 0.246, 0.5805], ["La", 0.646, 0.8446, 0.5855], ["O", 0.6398, 0.359, 0.8324], ["O", 0.4772, 0.8417, 0.5582], ["O", 0.3283, 0.9855, 0.5942], ["O", 0.6907, 0.6611, 0.8757], ["La", 0.1574, 0.8529, 0.6916], ["La", 0.2194, 0.2655, 0.5587], ["La", 0.2014, 0.4534, 0.4951], ["O", 0.0246, 0.5276, 0.6135], ["O", 0.6805, 0.1739, 0.7237], ["O", 0.5089, 0.9519, 0.4885], ["O", 0.5622, 0.32, 0.5191], ["N", 0.9659, 0.0278, 0.8849], ["La", 0.6118, 0.2349, 0.8775], ["O", 0.424, 0.5477, 0.8956], ["O", 0.2612, 0.9912, 0.9614], ["La", 0.3495, 0.08, 0.6455], ["N", 0.8081, 0.5504, 0.5951], ["La", 0.038, 0.3979, 0.6548], ["La", 0.8737, 0.7708, 0.5351], ["O", 0.1533, 0.6942, 0.7201], ["O", 0.4499, 0.2191, 0.8434], ["O", 0.3527, 0.0131, 0.8691]]}, "structure_after_r2scan": {"lattice_angstrom": [[13.113, 0.0, 0.0], [0.0, 13.113, 0.0], [0.0, 0.0, 37.624]], "sites_fractional": [["In", 0.9819, 0.9833, 0.432], ["In", 0.1956, 0.1615, 0.4505], ["In", 0.0682, 0.5363, 0.4247], ["In", 0.2342, 0.6898, 0.4378], ["In", 0.5316, 0.0217, 0.4382], ["In", 0.737, 0.2087, 0.4267], ["In", 0.4475, 0.4843, 0.4227], ["In", 0.8287, 0.7612, 0.4446], ["Sb", 0.1471, 0.3526, 0.3939], ["Sb", 0.3692, 0.1203, 0.401], ["Sb", 0.1326, 0.8628, 0.3973], ["Sb", 0.3674, 0.6352, 0.3817], ["Sb", 0.6188, 0.3726, 0.3955], ["Sb", 0.8781, 0.1137, 0.3837], ["Sb", 0.6431, 0.8646, 0.3999], ["Sb", 0.8904, 0.6242, 0.3895], ["In", 0.0065, 0.2585, 0.3485], ["In", 0.2478, 0.9942, 0.3516], ["In", 0.0098, 0.7595, 0.3477], ["In", 0.242, 0.4889, 0.3466], ["In", 0.491, 0.245, 0.3504], ["In", 0.741, 0.9889, 0.3478], ["In", 0.5142, 0.7638, 0.3489], ["In", 0.7484, 0.4999, 0.3493], ["Sb", 0.125, 0.125, 0.305], ["Sb", 0.375, 0.375, 0.305], ["Sb", 0.125, 0.625, 0.305], ["Sb", 0.375, 0.875, 0.305], ["Sb", 0.625, 0.125, 0.305], ["Sb", 0.875, 0.375, 0.305], ["Sb", 0.625, 0.625, 0.305], ["Sb", 0.875, 0.875, 0.305], ["In", 0.0, 0.0, 0.2614], ["In", 0.25, 0.25, 0.2614], ["In", 0.0, 0.5, 0.2614], ["In", 0.25, 0.75, 0.2614], ["In", 0.5, 0.0, 0.2614], ["In", 0.75, 0.25, 0.2614], ["In", 0.5, 0.5, 0.2614], ["In", 0.75, 0.75, 0.2614], ["Sb", 0.125, 0.375, 0.2178], ["Sb", 0.375, 0.125, 0.2178], ["Sb", 0.125, 0.875, 0.2178], ["Sb", 0.375, 0.625, 0.2178], ["Sb", 0.625, 0.375, 0.2178], ["Sb", 0.875, 0.125, 0.2178], ["Sb", 0.625, 0.875, 0.2178], ["Sb", 0.875, 0.625, 0.2178], ["In", 0.0, 0.25, 0.1743], ["In", 0.25, 0.0, 0.1743], ["In", 0.0, 0.75, 0.1743], ["In", 0.25, 0.5, 0.1743], ["In", 0.5, 0.25, 0.1743], ["In", 0.75, 0.0, 0.1743], ["In", 0.5, 0.75, 0.1743], ["In", 0.75, 0.5, 0.1743], ["Sb", 0.125, 0.125, 0.1307], ["Sb", 0.375, 0.375, 0.1307], ["Sb", 0.125, 0.625, 0.1307], ["Sb", 0.375, 0.875, 0.1307], ["Sb", 0.625, 0.125, 0.1307], ["Sb", 0.875, 0.375, 0.1307], ["Sb", 0.625, 0.625, 0.1307], ["Sb", 0.875, 0.875, 0.1307], ["In", 0.9997, 0.0004, 0.0909], ["In", 0.2416, 0.2602, 0.0878], ["In", 0.0007, 0.5019, 0.0874], ["In", 0.2493, 0.7519, 0.0862], ["In", 0.5001, 0.9987, 0.0862], ["In", 0.7375, 0.2599, 0.0856], ["In", 0.5031, 0.504, 0.0837], ["In", 0.7426, 0.7532, 0.0868], ["Sb", 0.1242, 0.3847, 0.04], ["Sb", 0.369, 0.1365, 0.0463], ["Sb", 0.1134, 0.8781, 0.0448], ["Sb", 0.3892, 0.6468, 0.0396], ["Sb", 0.6185, 0.3777, 0.0338], ["Sb", 0.8798, 0.1315, 0.0512], ["Sb", 0.6285, 0.8819, 0.0408], ["Sb", 0.8683, 0.6199, 0.0449], ["In", 0.9841, 0.2496, 0.001], ["In", 0.2038, 0.0505, 0.0106], ["In", 0.9475, 0.7903, 0.0053], ["In", 0.2831, 0.4963, 0.0018], ["In", 0.4408, 0.2672, 0.9924], ["In", 0.7956, 0.9876, 0.0064], ["In", 0.5142, 0.7668, 0.9887], ["In", 0.8027, 0.4638, 0.9942], ["O", 0.9271, 0.5179, 0.6888], ["O", 0.6438, 0.1181, 0.8101], ["O", 0.3556, 0.435, 0.4614], ["O", 0.847, 0.307, 0.7453], ["O", 0.2104, 0.5967, 0.9648], ["La", 0.175, 0.7357, 0.5243], ["O", 0.0721, 0.4782, 0.92], ["La", 0.4345, 0.9505, 0.7259], ["O", 0.8271, 0.9021, 0.791], ["O", 0.7344, 0.0787, 0.9657], ["La", 0.5169, 0.284, 0.5797], ["N", 0.317, 0.7104, 0.4837], ["O", 0.5156, 0.172, 0.9574], ["O", 0.0679, 0.3494, 0.5388], ["O", 0.6482, 0.1213, 0.4622], ["O", 0.261, 0.374, 0.872], ["N", 0.0571, 0.0933, 0.4657], ["O", 0.0893, 0.4051, 0.7711], ["O", 0.3843, 0.0354, 0.7878], ["La", 0.4079, 0.2953, 0.494], ["La", 0.706, 0.5266, 0.8269], ["La", 0.4548, 0.4074, 0.8509], ["O", 0.0975, 0.1447, 0.9833], ["La", 0.2399, 0.8473, 0.865], ["N", 0.1798, 0.6269, 0.8436], ["O", 0.0188, 0.2251, 0.6991], ["La", 0.9716, 0.9925, 0.5176], ["La", 0.6912, 0.2785, 0.7775], ["O", 0.8314, 0.0377, 0.7053], ["La", 0.9949, 0.6291, 0.8395], ["La", 0.0238, 0.2417, 0.7631], ["La", 0.7603, 0.37, 0.6149], ["La", 0.5081, 0.4794, 0.9448], ["La", 0.0997, 0.8945, 0.6017], ["N", 0.8417, 0.866, 0.9738], ["La", 0.643, 0.7882, 0.6785], ["La", 0.502, 0.9952, 0.8341], ["N", 0.5572, 0.8221, 0.8298], ["N", 0.0062, 0.1268, 0.8108], ["N", 0.5616, 0.7232, 0.6261], ["La", 0.9842, 0.9505, 0.8229], ["La", 0.4874, 0.7589, 0.5003], ["O", 0.8292, 0.6447, 0.4842], ["La", 0.5014, 0.6846, 0.8684], ["La", 0.1976, 0.7363, 0.7784], ["O", 0.4966, 0.8851, 0.9527], ["La", 0.2127, 0.4609, 0.8129], ["N", 0.265, 0.7485, 0.657], ["N", 0.1731, 0.4598, 0.6844], ["La", 0.0553, 0.1449, 0.6458], ["O", 0.0912, 0.5792, 0.5279], ["O", 0.0352, 0.7349, 0.9614], ["La", 0.7032, 0.9531, 0.5007], ["N", 0.521, 0.569, 0.8219], ["N", 0.6076, 0.8798, 0.7363], ["N", 0.3643, 0.3797, 0.7959], ["O", 0.4333, 0.9358, 0.6647], ["O", 0.8206, 0.7642, 0.6908], ["O", 0.4143, 0.1298, 0.7108], ["O", 0.7348, 0.908, 0.6294], ["La", 0.7037, 0.2411, 0.9548], ["O", 0.1707, 0.0157, 0.6541], ["La", 0.0634, 0.5468, 0.732], ["La", 0.9293, 0.1743, 0.8663], ["La", 0.6547, 0.952, 0.9337], ["O", 0.7794, 0.2468, 0.8988], ["O", 0.2542, 0.5432, 0.7578], ["N", 0.2627, 0.1653, 0.9126], ["O", 0.9261, 0.7809, 0.8577], ["La", 0.8246, 0.2095, 0.6945], ["La", 0.965, 0.4909, 0.5567], ["O", 0.0093, 0.6655, 0.7792], ["N", 0.0211, 0.7778, 0.6366], ["N", 0.8204, 0.9299, 0.5475], ["La", 0.5301, 0.2591, 0.6927], ["N", 0.2125, 0.2621, 0.4923], ["O", 0.6219, 0.018, 0.5563], ["O", 0.0428, 0.2465, 0.9059], ["La", 0.3889, 0.8085, 0.6165], ["N", 0.8238, 0.6288, 0.576], ["O", 0.579, 0.3597, 0.9124], ["O", 0.7456, 0.6859, 0.7945], ["La", 0.4015, 0.049, 0.9304], ["N", 0.0444, 0.8523, 0.5438], ["La", 0.7852, 0.0501, 0.5893], ["O", 0.5786, 0.6526, 0.9566], ["La", 0.8948, 0.9115, 0.6678], ["O", 0.6957, 0.3557, 0.6733], ["O", 0.5719, 0.045, 0.8916], ["La", 0.8843, 0.7746, 0.7511], ["La", 0.3808, 0.565, 0.5651], ["O", 0.4731, 0.6508, 0.7288], ["N", 0.3121, 0.4015, 0.5453], ["O", 0.4362, 0.2383, 0.6344], ["N", 0.1342, 0.8801, 0.9118], ["O", 0.3092, 0.7353, 0.9081], ["O", 0.3955, 0.1867, 0.5446], ["La", 0.8344, 0.477, 0.4645], ["La", 0.4838, 0.4826, 0.7604], ["N", 0.8518, 0.5443, 0.9472], ["O", 0.0014, 0.4441, 0.4687], ["N", 0.3639, 0.5457, 0.6278], ["La", 0.5759, 0.7324, 0.7733], ["La", 0.3134, 0.386, 0.6445], ["N", 0.8667, 0.3259, 0.9738], ["O", 0.2193, 0.2033, 0.7648], ["La", 0.1726, 0.6365, 0.6224], ["La", 0.4079, 0.2105, 0.7765], ["La", 0.6737, 0.5399, 0.5469], ["La", 0.2795, 0.1746, 0.8542], ["La", 0.7401, 0.6786, 0.9328], ["La", 0.7437, 0.809, 0.8411], ["N", 0.4055, 0.4041, 0.6995], ["O", 0.6731, 0.7886, 0.5159], ["N", 0.8826, 0.896, 0.4683], ["La", 0.4478, 0.0093, 0.5454], ["O", 0.9933, 0.8749, 0.7219], ["La", 0.3184, 0.6193, 0.6986], ["La", 0.1142, 0.0642, 0.926], ["La", 0.7609, 0.4815, 0.7136], ["O", 0.5828, 0.4475, 0.5933], ["O", 0.7537, 0.8407, 0.9029], ["O", 0.5228, 0.6106, 0.5309], ["N", 0.2704, 0.8771, 0.7415], ["N", 0.3571, 0.3886, 0.9687], ["La", 0.7257, 0.2495, 0.5171], ["N", 0.149, 0.8866, 0.8116], ["O", 0.822, 0.2926, 0.4637], ["O", 0.9598, 0.0184, 0.6162], ["La", 0.9059, 0.4054, 0.9078], ["La", 0.2434, 0.5722, 0.8999], ["O", 0.8809, 0.1569, 0.5272], ["La", 0.2091, 0.0133, 0.7729], ["O", 0.8005, 0.422, 0.5225], ["O", 0.8946, 0.2696, 0.6361], ["La", 0.7174, 0.0118, 0.7541], ["O", 0.5361, 0.3081, 0.7527], ["O", 0.8819, 0.4956, 0.8553], ["N", 0.2619, 0.7101, 0.5757], ["La", 0.2155, 0.7997, 0.9566], ["La", 0.2537, 0.3636, 0.7315], ["O", 0.6762, 0.4706, 0.766], ["La", 0.8905, 0.6471, 0.6408], ["O", 0.165, 0.2694, 0.6226], ["La", 0.9933, 0.2585, 0.4911], ["La", 0.9468, 0.8587, 0.914], ["La", 0.5466, 0.5524, 0.6445], ["O", 0.6752, 0.6032, 0.6841], ["La", 0.0339, 0.5648, 0.9705], ["La", 0.1967, 0.3235, 0.9271], ["O", 0.6932, 0.2358, 0.5806], ["La", 0.647, 0.8205, 0.5809], ["O", 0.6318, 0.3552, 0.8322], ["O", 0.48, 0.8359, 0.5561], ["O", 0.3412, 0.9848, 0.5942], ["O", 0.6775, 0.6504, 0.876], ["La", 0.1576, 0.8489, 0.6915], ["La", 0.2194, 0.2593, 0.5588], ["La", 0.1919, 0.452, 0.4976], ["O", 0.0207, 0.5244, 0.6144], ["O", 0.6724, 0.17, 0.7259], ["O", 0.5078, 0.9491, 0.4867], ["O", 0.5663, 0.3275, 0.5202], ["N", 0.964, 0.0173, 0.8853], ["La", 0.6202, 0.2153, 0.8691], ["O", 0.4215, 0.5331, 0.8966], ["O", 0.2579, 0.9819, 0.9645], ["La", 0.3448, 0.0741, 0.6469], ["N", 0.7998, 0.5377, 0.5954], ["La", 0.0303, 0.3935, 0.6553], ["La", 0.8779, 0.7572, 0.5351], ["O", 0.1524, 0.689, 0.7203], ["O", 0.4448, 0.2081, 0.845], ["O", 0.3485, 0.9998, 0.8697]]}, "definitions": "The barrier for holes is the channel's valence edge less the insulator's, and that for electrons is the insulator's conduction edge less the channel's. By our own rule, the glass's valence edge passes over one filled level for every 20 anions, which in oxides usually puts it 0.2 to 0.7 eV under the highest, and with nitrogen can put it further. Its conduction edge passes over up to as many empty levels that are spread over fewer than ten atoms.", "notes_on_the_results": {"caveats": ["The channel has next to no gap in this calculation, and any that the real one has would lower the barrier for electrons."]}, "run_times": ["r²SCAN and HSE06 on the channel's crystal in our DFT code (8 atoms): 59 s on 16 vCPUs (AMD EPYC).", "melt, quench and vibrations of the glass with PET-MAD, 6 runs (92 atoms): 809 to 1,671 s each on 4 vCPUs (AMD EPYC, Intel Xeon).", "r²SCAN relaxation of the glass in our DFT code, 6 runs (92 atoms): 412 to 1,314 s each on 16 vCPUs (AMD EPYC).", "levels of the glass in our DFT code, once with HSE06 and twice with dielectric-dependent PBE0, 6 runs (92 atoms): 327 to 481 s each on 16 vCPUs (AMD EPYC).", "melt and quench of the insulator on the channel with PET-MAD, 10 runs (262 atoms): 718 to 1,520 s each on 16 vCPUs (AMD EPYC, Intel Xeon).", "r²SCAN relaxation of the stack in our DFT code, 10 runs (262 atoms): 1,442 to 2,694 s each on 16 vCPUs (Intel Xeon)."]}